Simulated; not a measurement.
{"formula": "K2AgIrCl6", "space_group": "R-3", "property": "band gap", "method": {"name": "HSE06, without phonons or spin–orbit coupling, but for the values that name the coupling", "program": "dft", "known_error": "We have no test on such crystals, and in our tests on nine compounds of Pd, Pt or Ir without moments, none an oxide, fluoride or chloride, HSE06 missed the measured gap by 0.3 eV on average, either way."}, "notes": ["If this gap lies between the filled and the empty d levels of Ir, excitations within that shell can absorb light far below it.", "The change that spin–orbit coupling makes to the gap is from HSE06 made self-consistent with it.", "Coordinates of k are in the reciprocal axes of the conventional cell."], "structure": {"cell": {"a": 7.136, "c": 16.347}, "sites": [["K", "6c", 0, 0, 0.2496], ["Ag", "3a", 0, 0, 0], ["Ir", "3b", 0, 0, 0.5], ["Cl", "18f", 0.0279, 0.4472, 0.2485]], "relaxed_in": "r²SCAN+rVV10", "starting_structure": "a calculated one from the Alexandria database"}, "values": {"band_gap_eV": 2.58, "gap_type": "direct", "valence_top_at": "zone-boundary point k = (0, 0.5, 1)", "conduction_bottom_at": "zone-boundary point k = (0, 0.5, 1)", "least_direct_gap_eV": 2.58, "band_gap_with_spin_orbit_eV": 2.48, "least_direct_gap_with_spin_orbit_eV": 2.48}, "ground_state": {"method": "r²SCAN+rVV10", "program": "dft", "energy_above_hull_meV_per_atom": 13, "band_gap_eV": 1.49, "band_gap_with_spin_orbit_eV": 1.37, "magnetic_order": "none"}, "run_times": {"this_property": ["HSE06 single point, 2 runs (10 atoms): 7 s (4×4×4 k-mesh) and 11 s (16 k-points) on 16 vCPUs.", "HSE06+SOC single point (10 atoms, 16 k-points): 20 s on 16 vCPUs (AMD EPYC).", "Together these used 10 vCPU-minutes."]}}